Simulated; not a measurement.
{"formula": "WIr3", "space_group": "Pmmn", "property": "optical response and colour of a metal", "method": {"name": "r²SCAN", "program": "dft", "known_error": "In our tests on 21 metals, its reflectance near 633 nm missed the measured one by 4 percentage points in the median, but by 19 to 28 in copper, TiN and AuAl₂, and in an earlier test by 38 in VN."}, "notes": ["The spectrum is that of independent particles, without local fields or spin–orbit coupling. The free electrons' damping isn't calculated, but taken as 0.1 eV. The transitions between bands are smeared by 0.1 eV, and their lifetimes, which would smooth peaks and dips, are left out.", "A reflectance is a flat surface's at normal incidence, and the colour is that of its mirror reflection in daylight. They and ε are means over polarisations. The film is free-standing and has that mean ε, and the sunlight is AM1.5G. The sphere is far smaller than the wavelength, and a value for a range is a mean over photon energy.", "The lowest plasmon is taken as the first energy at which ε₁ rises through zero with an ε₂ under 2, or under 5 if that zero is sharp."], "structure": {"origin_choice": 2, "cell": {"a": 4.365, "b": 5.522, "c": 4.808}, "sites": [["W", "2a", 0.25, 0.25, 0.1688], ["Ir", "2b", 0.25, 0.75, 0.1655], ["Ir", "4e", 0.25, 0.0051, 0.6705]], "relaxed_in": "r²SCAN", "starting_structure": "a calculated one from the Alexandria database"}, "values": {"unscreened_plasma_energy_of_free_electrons_eV": 4.4, "least_unscreened_plasma_energy_over_polarisations_eV": 4.21, "polarisation_of_plasmon_and_onset": "none, as they are those of the mean ε", "lowest_plasmon_eV": null, "interband_onset_eV": null, "reflectance_percent": {"450 nm": 62, "550 nm": 61, "633 nm": 60, "650 nm": 60}, "permittivity_at_633_nm": {"ε1": 17, "ε2": 38}, "interband_ε2": {"0.5 eV": 48, "0.75 eV": 37, "1 eV": 31, "1.25 eV": 39, "1.5 eV": 41, "2 eV": 38, "3 eV": 35, "5 eV": 14}, "colour_CIELAB": {"L*": 82, "a*": 0, "b*": -1, "C*": 1}, "sunlight_absorbed_by_an_opaque_piece_percent": 39, "daylight_through_a_10_nm_film_percent": 10, "width_of_hyperbolic_range_eV": 0.0, "absorption_of_a_small_sphere_in_water_um2_per_um3": {"400 to 700 nm": 6.2, "700 to 1350 nm": 2.7}, "mean_interband_ε2_from_800_to_2500_nm": 38}, "ground_state": {"method": "r²SCAN", "program": "dft", "energy_above_hull_meV_per_atom": 28, "magnetic_order": "none"}, "notes_on_the_results": {"notes": ["The free electrons' plasma energy is 4.40 eV (4.2 along a, 4.5 along b and 4.5 along c). The mean ε₁ first rises through zero at 0.72 eV, but with an ε₂ of 43 that is too damped to count as a plasmon. The mean ε has no plasmon up to 24 eV.", "Up to 8 eV, the mean ε₂ of the transitions between bands has a local peak of 44 at 1.4 eV. It is already over 1 at 0.3 eV, the lowest energy that is looked at, so no onset is given.", "At 633 nm, depending on the polarisation, it reflects 63% along a, 58% along b and 59% along c, a contrast of 5 points.", "The absorption of a small sphere of it in water has no strong, clear peak between 0.5 and 5 eV, but rises to 30 μm² per μm³ by 5 eV. The sphere's plasmon needs ε₁ near −3.5 and a small ε₂.", "From 2.75 eV to 3.23 eV, ε₁ is negative for one polarisation and positive for another, and that is the widest of several such stretches. But to count as hyperbolic it has to be larger in size than ε₂ in both, and no such range is 0.05 eV wide. Within that stretch it comes nearest at 3.09 eV, where ε is −4.5 + 33i along a, 5.5 + 39i along b and 0.10 + 33i along c.", "The remaining notes are on the crystal's structure and ground state.", "The crystal lies 28 meV per atom above another structure of this formula, a measured one (COD 1538094) in space group P6_3/mmc."]}, "run_times": {"this_property": ["r²SCAN single point with independent-particle optics (8 atoms, 504 k-points, 252-point k-mesh for the optics, 143 bands, k·p interpolation between the k-points): 3.4 min on 4 vCPUs (Intel Xeon)."]}}